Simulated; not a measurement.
{"formula": "ScNi5", "space_group": "P6/mmm", "property": "surface energy and work function", "of": {"face": "(1 0 -1 0)", "terminations": ["ScNi, with Ni at 1.36 Å beneath it as cut", "Ni, with 2 Ni at 0.68 Å beneath it as cut"]}, "method": {"name": "r²SCAN on a slab", "program": "dft", "known_error": "In our r²SCAN tests on four faces of Fe and Ni, work functions were 0.25 to 1.0 eV too low, and Fe's mean surface energy matched measurement; other magnets' are untested."}, "notes": ["The slab was started in the crystal's magnetic order, and no other was tried at the face.", "The surface stress is rough: in our test on one face of a metal, it went from 0.8 to 1.9 N/m with the mesh and the thickness.", "The moments are sizes, for each element's outermost atoms, however deep those lie. Each is within a sphere whose radius is about 0.4 of its atom's shortest bond, so a change in that bond at the face changes the value by that alone.", "The cut breaks 38.0 Sc–Ni (2.71 to 3.06 Å) and 27.2 Ni–Ni (2.35 to 2.71 Å) bonds per nm², for the two new faces together.", "The slab's two sides differ, so its energy and stress are their means, and any pair of numbers is in the order of the terminations.", "The slab is bare and stoichiometric. A learned potential (PET-OMat) chose its cut and starting positions, from which r²SCAN relaxed it, with its middle held. A reconstruction may have been missed, and no other thickness was tried.", "The remaining notes are on the crystal's structure and ground state.", "r²SCAN can give a metal moments that are too large, or that the real one lacks, and can choose the wrong order."], "values": {"mean_surface_energy_J_per_m2": 2.16, "work_function_eV": [3.77, 4.9], "mean_tensile_surface_stress_averaged_over_directions_N_per_m": 0.7, "outer_atoms_move_out_from_slab_middle_A": [{"Sc": -0.26, "Ni": 0.04}, {"Ni": -0.28}], "moment_within_spheres_of_topmost_atoms_μB": [{"Ni": 0.48}, {"Ni": 0.68}], "their_moment_within_spheres_in_the_crystal_μB": [{"Ni": 0.52}, {"Ni": 0.4}]}, "structure": {"cell": {"a": 4.701, "c": 3.916}, "sites": [["Sc", "1a", 0, 0, 0], ["Ni", "2c", "1/3", "2/3", 0], ["Ni", "3g", 0.5, 0, 0.5]], "relaxed_in": "r²SCAN", "starting_structure": "a measured one from the Crystallography Open Database", "slab": {"atoms": 18, "thickness_A": 12.2, "surface_cell": {"a": 3.92, "b": 4.7, "gamma": 90.0}}}, "ground_state": {"method": "r²SCAN", "program": "dft", "energy_above_hull_meV_per_atom": 14, "magnetic_order": "ferromagnetic"}, "run_times": {"this_property": ["The learned potential PET-OMat, first guess at the structure, which DFT may not use (6 atoms): 12 s on 4 vCPUs (AMD EPYC).", "The learned potential PET-OMat, screening and relaxations of candidate slabs, 3 runs (at most 96 atoms): from 65 s (1 face) to 4.7 min (12 faces) on 16 vCPUs (AMD EPYC), summing to 7.0 min.", "r²SCAN relaxation in a fixed cell, 5 runs (spin-polarised, cell with vacuum, 4 steps): from 21 s (18 atoms, 64 k-points) to 4.8 min (48 atoms, 24 k-points) on 16 vCPUs (AMD EPYC), summing to 11 min.", "r²SCAN single point, 8 runs (spin-polarised): from 25 s (18 atoms, 144 k-points, cell with vacuum) to 9.8 min (48 atoms, 54 k-points, cell with vacuum) on 16 vCPUs (AMD EPYC), summing to 23 min.", "r²SCAN single point, 2 runs (6 atoms, spin-polarised): 18 s (2,448 k-points) and 77 s (2,688 k-points) on 4 vCPUs (AMD EPYC).", "Together these used 11 vCPU-hours.", "These runs were for 5 cuts of its faces together."]}}